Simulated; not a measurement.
{"formula": "Mg30CrVO32", "space_group": "P4/mmm", "property": "electric field gradients and quadrupole couplings", "method": {"name": "r²SCAN+U (U = 1 eV on Cr and 1 eV on V)", "program": "dft", "known_error": "In our tests on 74 crystals, none a known magnet or with a U, 83 quadrupole couplings lay typically 10% from the measured ones, but small ones can be far off, and in four salts with nearly degenerate d orbitals Fe's Mössbauer splittings were mostly 1.6 to 3 times too large."}, "notes": ["The gradients are for atoms at rest. Vzz is the tensor's principal value of largest size. A coupling is the size of eQVzz/h, for the isotope's tabulated quadrupole moment Q (Stone, IAEA, INDC(NDS)-0833, 2021). A site's number counts its element's sites in the structure's order.", "The gradients are those of the magnetic state, whose order, uneven filling of the orbitals or slight distortion can give a site a gradient or an asymmetry that the structure's symmetry forbids. Where it makes a site's atoms differ, the largest is given. An NQR line leaves out the hyperfine field of that order, which would split it.", "The remaining notes are on the crystal's structure and ground state.", "In our tests on oxides, the gap in r²SCAN with a U missed measured ones by 0.5 eV on average, and was about as often too wide as too narrow.", "r²SCAN+U can choose the wrong magnetic order, or give one to a crystal that really has none."], "caution": "Some of these results are doubtful; see the notes after them.", "values": {"sites": {"Mg1": {"Vzz_1e21_V_per_m2": -2.05, "asymmetry": 0.0, "isotope": "25Mg", "quadrupole_coupling_size_MHz": 9.86, "highest_NQR_line_MHz": 2.96}, "Mg2": {"Vzz_1e21_V_per_m2": 0.0}, "Mg3": {"Vzz_1e21_V_per_m2": -0.57, "asymmetry": 0.36, "isotope": "25Mg", "quadrupole_coupling_size_MHz": 2.76, "highest_NQR_line_MHz": 0.808}, "Mg4": {"Vzz_1e21_V_per_m2": -0.49, "asymmetry": 0.8, "isotope": "25Mg", "quadrupole_coupling_size_MHz": 2.36, "highest_NQR_line_MHz": 0.644}, "Mg5": {"Vzz_1e21_V_per_m2": 0.33, "asymmetry": 0.26, "isotope": "25Mg", "quadrupole_coupling_size_MHz": 1.58, "highest_NQR_line_MHz": 0.467}, "Mg6": {"Vzz_1e21_V_per_m2": -0.119, "asymmetry": 0.15, "isotope": "25Mg", "quadrupole_coupling_size_MHz": 0.572, "highest_NQR_line_MHz": 0.171}, "Mg7": {"Vzz_1e21_V_per_m2": 0.29, "asymmetry": 0.3, "isotope": "25Mg", "quadrupole_coupling_size_MHz": 1.38, "highest_NQR_line_MHz": 0.408}, "Mg8": {"Vzz_1e21_V_per_m2": 0.27, "asymmetry": 0.05, "isotope": "25Mg", "quadrupole_coupling_size_MHz": 1.29, "highest_NQR_line_MHz": 0.388}, "Cr": {"Vzz_1e21_V_per_m2": -10.2, "asymmetry": 0.0, "isotope": "53Cr", "quadrupole_coupling_size_MHz": 37.1, "highest_NQR_line_MHz": 18.6}, "V": {"Vzz_1e21_V_per_m2": 0.33, "asymmetry": 0.0, "Vzz_axis": "along c (towards a neighbouring O)", "isotope": "51V", "quadrupole_coupling_size_MHz": 0.412, "highest_NQR_line_MHz": 0.088}, "O1": {"Vzz_1e21_V_per_m2": -0.65, "asymmetry": 0.0, "isotope": "17O", "quadrupole_coupling_size_MHz": 0.401, "highest_NQR_line_MHz": 0.12}, "O2": {"Vzz_1e21_V_per_m2": 1.12, "asymmetry": 0.0, "isotope": "17O", "quadrupole_coupling_size_MHz": 0.693, "highest_NQR_line_MHz": 0.208}, "O3": {"Vzz_1e21_V_per_m2": -0.098, "asymmetry": 0.22, "isotope": "17O", "quadrupole_coupling_size_MHz": 0.061, "highest_NQR_line_MHz": 0.018}, "O4": {"Vzz_1e21_V_per_m2": 0.36, "asymmetry": 0.99, "isotope": "17O", "quadrupole_coupling_size_MHz": 0.225, "highest_NQR_line_MHz": 0.06}, "O5": {"Vzz_1e21_V_per_m2": 1.65, "asymmetry": 0.26, "isotope": "17O", "quadrupole_coupling_size_MHz": 1.02, "highest_NQR_line_MHz": 0.302}, "O6": {"Vzz_1e21_V_per_m2": 0.187, "asymmetry": 0.97, "isotope": "17O", "quadrupole_coupling_size_MHz": 0.116, "highest_NQR_line_MHz": 0.031}, "O7": {"Vzz_1e21_V_per_m2": 0.97, "asymmetry": 0.04, "isotope": "17O", "quadrupole_coupling_size_MHz": 0.602, "highest_NQR_line_MHz": 0.181}, "O8": {"Vzz_1e21_V_per_m2": 0.157, "asymmetry": 0.79, "isotope": "17O", "quadrupole_coupling_size_MHz": 0.097, "highest_NQR_line_MHz": 0.027}}}, "structure": {"cell": {"a": 8.408, "c": 8.485}, "sites": [["Mg", "1a", 0, 0, 0], ["Mg", "1c", 0.5, 0.5, 0], ["Mg", "2e", 0, 0.5, 0.5], ["Mg", "2f", 0, 0.5, 0], ["Mg", "4j", 0.2501, 0.2501, 0], ["Mg", "4k", 0.25, 0.25, 0.5], ["Mg", "8s", 0.2492, 0, 0.2479], ["Mg", "8t", 0.2493, 0.5, 0.2494], ["Cr", "1b", 0, 0, 0.5], ["V", "1d", 0.5, 0.5, 0.5], ["O", "2g", 0, 0, 0.2344], ["O", "2h", 0.5, 0.5, 0.246], ["O", "4i", 0, 0.5, 0.2504], ["O", "4l", 0.2528, 0, 0], ["O", "4m", 0.2496, 0, 0.5], ["O", "4n", 0.2501, 0.5, 0], ["O", "4o", 0.2452, 0.5, 0.5], ["O", "8r", 0.2501, 0.2501, 0.2506]], "relaxed_in": "r²SCAN+U (U = 1 eV on Cr and 1 eV on V)", "starting_structure": "a calculated one from the Materials Project"}, "ground_state": {"method": "r²SCAN+U", "program": "dft", "energy_above_hull_meV_per_atom": 22, "magnetic_order": "ferrimagnetic", "kind_of_order_is_decided_in_this_method": false}, "notes_on_the_results": {"notes": ["By Löwdin's projections, V's d orbitals hold 3.71 electrons, and dxy + dx²−y² − (dxz + dyz)/2 − dz² is 0.00, with z along the axis of Vzz. These counts move charge from anions to cations, so they compare only between sites with like neighbours, and to about 0.03 electron. A positive imbalance makes Vzz more positive, but uneven p orbitals, which aren't counted, often outweigh it.", "At Mg2, Vzz is under 0.005 in size, and is counted as zero.", "Where the asymmetry is near 1, Vzz's sign and axis say little.", "The remaining notes are on the crystal's structure and ground state.", "The lowest calculated mixture of competing phases rests on the fitted energy of Cr, with which that metal's compounds are usually off by 0.1 eV for each of its atoms, and seldom by over 0.3. Alloys and other metal-rich compounds of Cr are left out in r²SCAN+U, and one of them might lower the mixture.", "The magnetic order is undecided, since the lowest states are too close to rank with confidence.", "The electrons with a U may settle in several states, and this is the lowest that a search found in this cell."]}, "run_times": {"this_property": ["r²SCAN+U single point with electric field gradients (64 atoms, 150 k-points, spin-polarised): 2.0 min on 16 vCPUs (Intel Xeon).", "r²SCAN+U single point (64 atoms, 150 k-points, spin-polarised): 86 s on 16 vCPUs (AMD EPYC).", "Together these used 55 vCPU-minutes."]}}